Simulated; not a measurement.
{"formula": "LuN", "space_group": "Fm-3m", "property": "relaxed structure and ground state", "method": {"name": "vdW-DF2", "program": "VASP 6.6.1", "in_general": "The crystal is relaxed with density functional theory in VASP, a plane-wave PAW code, using vdW-DF2, a nonlocal van der Waals functional, with spin. DFT starts from a learned potential's guess (PET-MAD or PET-OMat) where that lies near the starting structure, and from the starting structure too where the guess goes far. A few collinear magnetic orders are tried wherever a moment survives, and the relaxation keeps the starting symmetry unless such an order lowers it. All this is at 0 K, for perfectly ordered crystals, without zero-point energy, spin–orbit coupling or a Hubbard U. VASP gives the energies, forces and stresses, and our own optimiser moves the atoms and the cell, with the stress corrected for the finite cutoff."}, "values": {"volume_Å3_per_atom": 14.3, "density_g_per_cm3": 10.97, "formation_energy_eV_per_atom": -1.835, "band_gap_eV": 0.26, "least_direct_gap_eV": 0.89, "magnetic_order": "none"}, "structure": {"cell": {"a": 4.855}, "sites": [["Lu", "4a", 0, 0, 0], ["N", "4b", 0.5, 0.5, 0.5]], "relaxed_in": "vdW-DF2", "starting_structure": "a measured one from the Crystallography Open Database", "before_relaxation": {"space_group": "Fm-3m", "cell": {"a": 4.766}, "sites": [["Lu", "4a", 0, 0, 0], ["N", "4b", 0.5, 0.5, 0.5]]}}, "measured": ["Measured at an unlisted temperature: a = 4.766 Å (Wyckoff, Crystal Structures, volume 1, 1963; COD 9008670). The relaxed volume is 5.7% larger."], "notes_on_the_results": {"notes": ["Relaxed LuN: space group Fm-3m, 2 atoms in the primitive cell, 14.30 Å³ per atom, 10.97 g/cm³", "Neighbours: Lu has 6 N at 2.43 Å and 12 Lu at 3.43 Å [LuN₆ octahedron]. N has 6 Lu at 2.43 Å.", "Formation energy: −1.835 eV per atom, from hcp Lu (space group P6_3/mmc) and N₂ molecules.", "Magnetism: no moments survive from a start with parallel spins.", "Band gap (vdW-DF2): 0.26 eV, indirect, from Γ to X. The least direct gap is 0.89 eV, at X."]}, "run_times": {"this_calculation": ["VASP, vdW-DF2 single point, 3 runs (2 atoms): from 17 s (9×9×9 k-mesh) to 19 s (12×12×12 k-mesh) on 16 vCPUs (AMD EPYC), summing to 55 s.", "The learned potential PET-OMat, finite-difference Hessian to precondition DFT's relaxation (2 atoms): 8 s on 4 vCPUs (Intel Xeon).", "VASP, vdW-DF2 relaxation (2 atoms, 7×7×7 k-mesh, 3 steps): 35 s on 16 vCPUs (Intel Xeon).", "VASP, vdW-DF2 single point with band energies (2 atoms, 9×9×9 k-mesh, bands at 151 k-points): 39 s on 16 vCPUs (Intel Xeon).", "Together these used 35 vCPU-minutes."]}}